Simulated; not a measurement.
{"formula": "Y2SiO5", "space_group": "C2/c", "property": "Seebeck coefficient against doping and temperature", "of": {"carriers": "holes"}, "method": {"name": "Boltzmann equation at a constant relaxation time, on r²SCAN's bands with spin–orbit coupling", "program": "The DFT code and BoltzTraP2 26.3.1", "known_error": "In our only tests with gaps over 1 eV in r²SCAN, on three oxides and TiCoSb, whose gaps reach 2.2 eV, it fell short of all 14 measured coefficients, typically by a third. Our checks add no k-points between the lines that a note describes, so a value can occasionally be off by several times what they show, above all where many bands cross near an edge, as in a supercell."}, "notes": ["Each mass is that of one parabolic band with as many holes and the same conductivity or Seebeck coefficient.", "While one sign of carrier conducts, the coefficient depends on how the relaxation time changes with energy, and not on its length. The second set of values has scattering in proportion to the density of states, which in doped crystals missed measurements by more, nearly always falling short, and sometimes had the wrong sign.", "Doping only moves the Fermi level in the static crystal's bands, which is crude at 10²¹ per cm³. Phonon drag and polarons are left out, and whether the crystal can be so doped or so heated isn't calculated.", "The remaining notes are on the crystal's structure and ground state.", "The gap in r²SCAN is typically 20 to 30% too narrow, by our tests."], "caution": "Some of these results are doubtful; see the notes after them.", "structure": {"cell": {"a": 14.431, "b": 6.739, "c": 10.426, "beta": 122.2}, "sites": [["Y", "8f", 0.0367, 0.2446, 0.4653], ["Y", "8f", 0.1416, 0.1234, 0.8352], ["Si", "8f", 0.1814, 0.4094, 0.3075], ["O", "8f", 0.0178, 0.0954, 0.8974], ["O", "8f", 0.0898, 0.4978, 0.1415], ["O", "8f", 0.1191, 0.2133, 0.3206], ["O", "8f", 0.2036, 0.1466, 0.6751], ["O", "8f", 0.2005, 0.4319, 0.9371]], "relaxed_in": "r²SCAN", "starting_structure": "a measured one from the Crystallography Open Database"}, "values": {"net_doping_per_cm3": [1e+18, 1e+19, 1e+20, 1e+21], "seebeck_coefficient_microvolt_per_K": {"300 K": [717, 518, 320, 121], "600 K": [765, 566, 368, 168], "900 K": [801, 602, 404, 206]}, "seebeck_coefficient_with_scattering_by_density_of_states_microvolt_per_K": {"300 K": [706, 508, 312, 129], "600 K": [754, 556, 357, 154], "900 K": [778, 580, 381, 179]}, "seebeck_coefficient_by_axis_microvolt_per_K": {"best conducting": {"300 K": [720, 522, 323, 123], "600 K": [758, 559, 360, 157], "900 K": [786, 587, 388, 188]}, "second": {"300 K": [675, 477, 277, 72], "600 K": [778, 580, 383, 209], "900 K": [912, 713, 515, 312]}, "third": {"300 K": [717, 519, 326, 184], "600 K": [896, 697, 500, 309], "900 K": [859, 661, 463, 277]}}, "conductivity_over_relaxation_time_1e18_per_ohm_m_s": {"300 K": [0.0071, 0.071, 0.7, 6.3], "600 K": [0.0053, 0.053, 0.53, 4.8], "900 K": [0.004, 0.04, 0.39, 3.6]}, "conductivity_over_relaxation_time_by_axis_1e18_per_ohm_m_s": {"best conducting": {"300 K": [0.019, 0.19, 1.9, 18], "600 K": [0.014, 0.14, 1.4, 13], "900 K": [0.01, 0.1, 1.0, 8.9]}, "second": {"300 K": [0.0015, 0.015, 0.14, 0.96], "600 K": [0.00094, 0.0094, 0.092, 0.8], "900 K": [0.00094, 0.0094, 0.094, 1.0]}, "third": {"300 K": [0.0005, 0.005, 0.048, 0.4], "600 K": [0.0007, 0.007, 0.071, 0.8], "900 K": [0.00083, 0.0083, 0.083, 0.8]}}, "fermi_level_below_the_valence_band_top_eV": {"300 K": [-0.16, -0.1, -0.04, 0.04], "600 K": [-0.37, -0.25, -0.13, 0.01], "900 K": [-0.6, -0.42, -0.24, -0.05]}, "conductivity_mass_in_electron_masses": {"300 K": [4.0, 4.0, 4.0, 4.5], "600 K": [5.3, 5.3, 5.3, 5.9], "900 K": [7.1, 7.1, 7.2, 7.9]}, "seebeck_mass_in_electron_masses": {"300 K": [5.6, 5.6, 5.5, 4.6], "600 K": [4.1, 4.1, 4.0, 3.6], "900 K": [3.6, 3.6, 3.6, 3.4]}, "highest_power_factor_over_relaxation_time_1e10_W_per_m_K2_s": {"300 K": 11, "600 K": 14, "900 K": 15}, "doping_at_that_power_factor_per_cm3": {"300 K": 5e+20, "600 K": 8e+20, "900 K": 1e+21}, "seebeck_coefficient_at_that_power_factor_microvolt_per_K": {"300 K": 185, "600 K": 191, "900 K": 206}, "gap_of_these_bands_eV": 5.46}, "ground_state": {"method": "r²SCAN", "program": "dft", "energy_above_hull_meV_per_atom": 0, "magnetic_order": "none"}, "notes_on_the_results": {"notes": ["The bands have a gap of 5.46 eV, against a gap of 5.46 eV without spin–orbit coupling.", "Within 0.3 eV of their top, the valence bands have maxima at Γ (one valley), at Γ (one valley, 0.15 eV lower), at the zone-boundary point k = (0, 0, 0.5) (one valley, 0.20 eV lower), at a point near k = (0.17, 0.17, −0.49) (4 valleys, 0.23 eV lower) and further off at other points. Here k is in the reciprocal axes of the conventional cell. Valleys with a barrier of under 15 meV between them count as one. Where two bands cross, the interpolation can make the crossing look like a valley.", "The sums count the calculated bands' states within 1.2 eV of the band edges, with BoltzTraP2's limit on the Fermi function's argument (fd._FD_XMAX) set to 60. For the second set, our script finds the mean squared velocity at each energy in bins of 0.005 meV, on up to eight randomly shifted k-meshes.", "BoltzTraP2 interpolated the bands from 438 k-points that symmetry leaves distinct, and misses further points near the edges by about 1 meV. The crystal's lattice planes lie up to 8.8 Å apart, so each k-point near a band edge was put on a line of 12 across the zone, at right angles to those planes. As a check, the sums were repeated with lines of half as many, and with a Fourier series that is smoother from one line to the next, each time with other random shifts. That changes the given tables of Seebeck coefficients and conductivities by 4% or less, with a coefficient's size taken as at least 86 μV/K and at most 500.", "The values without an axis are for grains of all orientations side by side. In so low a symmetry the axes are the conductivity's principal ones, which are found anew at each doping and temperature. It can conduct under 5% as well along the third as it does at best, so the coefficient there is of little use.", "The highest power factor is sought among the dopings of 10¹⁷ to 10²¹ per cm³ that give the coefficient the carriers' own sign, and leave the Fermi level within 0.5 eV of the gap. At 900 K it is still rising at one of those limits."]}, "run_times": {"this_property": ["r²SCAN+SOC single point with band energies, 4 runs (32 atoms, 30 k-points): from 49 s (bands at 34 k-points) to 10 min (bands at 163 k-points) on 16 vCPUs, summing to 16 min.", "BoltzTraP2, band interpolation and Boltzmann transport, 3 runs (32 atoms, 27 bands): from 24 s (222 irreducible k-points) to 32 s (438 irreducible k-points) on 4 vCPUs (AMD EPYC), summing to 80 s.", "BoltzTraP2, band interpolation and search for valleys (32 atoms, 27 bands, 118 irreducible k-points): 3 s on 4 vCPUs (AMD EPYC).", "Together these used 4.2 vCPU-hours."]}}